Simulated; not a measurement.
{"formula": "BaMg2Si2O7", "space_group": "C2/c", "property": "relaxed structure and formation energy", "method": {"name": "r²SCAN", "program": "dft", "known_error": "On oxides and halides in our tests, it missed measured formation enthalpies by 0.07 eV per atom and volumes by 1% on average. Its competing phases and elements may have used any of our builds. Put on one zero, their energies agreed within 0.13 meV per atom in nine of ten, but about one magnetic run in fifty ended in another state."}, "notes": ["A learned potential took the relaxation's first steps, and DFT finished it. No distortion of lower symmetry was looked for, except any that an order of spins or orbitals brings, so the crystal may be unstable against one.", "The hull is built from a list of measured and predicted phases of these elements, in the same method. Most of those were relaxed by a learned potential and then loosely by DFT, which in a few left the potential's cell as it was.", "A label such as Mg1 counts that element's sites, in the structure's order.", "The formation energy is relative to bcc Ba, hcp Mg, diamond Si and O₂ molecules.", "Our list of phases has no other structure of this formula, so none was compared.", "The gap in r²SCAN is typically 20 to 30% too narrow, by our tests."], "values": {"formation_energy_eV_per_atom": -3.145, "energy_above_hull_meV_per_atom": 3, "cohesive_energy_eV_per_atom": 6.04, "band_gap_eV": 5.45, "gap_is_direct": false, "least_direct_gap_eV": 5.53, "density_g_per_cm3": 3.72, "volume_Å3_per_atom": 13.17, "magnetic_order": "none", "dimensions_of_bonding": 3, "is_polar": false, "nearest_neighbours_Å": {"Si–O": 1.6, "Mg–O": 1.95, "Ba–O": 2.72}, "neighbours": {"Ba": "9 O at 2.72 to 3.37 Å [1 more O at 3.65 Å]", "Mg1": "6 O (2 at 2.00, 2 at 2.04 and 2 at 2.60 Å)", "Mg2": "4 O (2 at 1.95 and 2 at 1.97 Å) [MgO₄ tetrahedron]", "Mg3": "5 O at 1.95 to 2.20 Å", "Si1 and Si2": "4 O at 1.60 to 1.67 Å [SiO₄ tetrahedron, angles 102 to 116°]", "O1 and O7": "1 Si at 1.62 to 1.63 Å, 2 Mg at 1.95 to 2.20 Å and 1 Ba at 2.75 to 2.97 Å", "O2": "1 Si at 1.63 Å, 2 Mg at 1.95 and 2.04 Å and 1 Ba at 3.37 Å", "O3": "2 Si at 1.66 and 1.67 Å (125° apart) and 1 Ba at 2.87 Å", "O4": "1 Si at 1.62 Å, 1 Mg at 2.00 Å and 2 Ba at 2.83 and 2.96 Å", "O5": "1 Si at 1.60 Å, 1 Mg at 2.00 Å and 2 Ba at 2.72 and 3.17 Å", "O6": "1 Si at 1.63 Å, 2 Mg at 1.97 and 2.60 Å and 1 Ba at 2.74 Å"}, "shortest_distances_of_other_pairs_Å": {"Mg–Si": 2.73, "Si–Si": 2.95, "Mg–Mg": 3.09, "Ba–Mg": 3.53, "Ba–Si": 3.62}, "lowest_mixture_of_other_formulas": [{"formula": "Mg2SiO4", "space_group": "Pnma", "share_of_atoms": 0.467, "formation_energy_eV_per_atom": -3.079, "structure_is_from": "the Materials Project"}, {"formula": "Ba2MgSi2O7", "space_group": "P-42_1m", "share_of_atoms": 0.4, "formation_energy_eV_per_atom": -3.221, "structure_is_from": "the Materials Project"}, {"formula": "BaSi2O5", "space_group": "Pnma", "share_of_atoms": 0.133, "formation_energy_eV_per_atom": -3.175, "structure_is_from": "the Materials Project"}], "energy_above_that_mixture_meV_per_atom": 3}, "measured": ["Measured at an unlisted temperature: a = 7.246 Å, b = 12.714 Å, c = 13.748 Å and β = 90.21° (Park and Choi, Journal of Solid State Chemistry, 2009; COD 9016044). The relaxed volume is 0.2% smaller. In the measured cell, the relaxed fractional coordinates put every atom within 0.04 Å of its measured place.", "Measured: volume 13.19 Å³/atom (diffraction)."], "structure": {"cell": {"a": 7.245, "b": 12.688, "c": 13.755, "beta": 90.21}, "sites": [["Ba", "8f", 0.1996, 0.0179, 0.1204], ["Mg", "4e", 0, 0.2293, 0.25], ["Mg", "4e", 0, 0.7691, 0.25], ["Mg", "8f", 0.0391, 0.235, 0.5095], ["Si", "8f", 0.1762, 0.3957, 0.6207], ["Si", "8f", 0.2142, 0.3729, 0.1337], ["O", "8f", 0.0049, 0.3204, 0.8654], ["O", "8f", 0.0762, 0.2741, 0.1138], ["O", "8f", 0.0911, 0.483, 0.1204], ["O", "8f", 0.1148, 0.1158, 0.9408], ["O", "8f", 0.1704, 0.1151, 0.2957], ["O", "8f", 0.222, 0.1418, 0.7536], ["O", "8f", 0.2514, 0.1394, 0.486]], "relaxed_in": "r²SCAN", "before_relaxation": {"source": "a measured one from the Crystallography Open Database", "space_group": "C2/c", "cell": {"a": 7.246, "b": 12.714, "c": 13.748, "beta": 90.21}, "sites": [["Ba", "8f", 0.2003, 0.0168, 0.1204], ["Mg", "4e", 0, 0.2283, 0.25], ["Mg", "4e", 0, 0.7693, 0.25], ["Mg", "8f", 0.0364, 0.2352, 0.5083], ["Si", "8f", 0.1789, 0.3948, 0.6208], ["Si", "8f", 0.2158, 0.374, 0.1334], ["O", "8f", 0.0018, 0.3188, 0.8662], ["O", "8f", 0.0749, 0.2756, 0.1135], ["O", "8f", 0.0924, 0.484, 0.1224], ["O", "8f", 0.117, 0.116, 0.9411], ["O", "8f", 0.172, 0.1156, 0.2943], ["O", "8f", 0.219, 0.1412, 0.7551], ["O", "8f", 0.2487, 0.1394, 0.4851]]}}, "notes_on_the_results": {"notes": ["Through its 9 O, Ba shares a face with 1 Mg, edges with 2 Ba, 2 Mg and 1 Si, and corners with 5 Mg and 8 Si. Through its 6 O, Mg1 shares faces with 2 Ba, edges with 2 Si, and corners with 2 Ba, 4 Mg (Mg–O–Mg 106 to 128°) and 2 Si. Through its 4 O, Mg2 shares corners with 4 Ba, 4 Mg (Mg–O–Mg 106 to 112°) and 4 Si. Through its 5 O, Mg3 shares edges with 2 Ba, 1 Mg and 1 Si, and corners with 2 Ba, 2 Mg (Mg–O–Mg 112 to 128°) and 3 Si. Through its 4 O, Si1 shares edges with 1 Ba and 1 Mg, and corners with 3 Ba, 3 Mg and 1 Si (Si–O–Si 125°). Through its 4 O, Si2 shares an edge with 1 Mg, and corners with 5 Ba, 3 Mg and 1 Si (Si–O–Si 125°).", "The relaxed crystal is itself among the listed phases, one from the Materials Project, and the Materials Project or the COD lists a sample in its space group.", "No moments survive from a start with parallel spins.", "The band gap is indirect, from the zone-boundary point k = (0.5, 0.5, −0.5) to Γ. The least direct gap lies at Γ. Here k is in the reciprocal axes of the conventional cell."]}, "run_times": {"relaxation_and_ground_state": ["The learned potential PET-MAD, first guess at the structure, which DFT may not use (48 atoms): 13 s on 4 vCPUs (Intel Xeon).", "r²SCAN single point, 2 runs (48 atoms): 17 s (16 k-points, spin-polarised) and 20 s (60 k-points) on 16 vCPUs (AMD EPYC).", "r²SCAN relaxation (48 atoms, 16 k-points, 5 steps): 16 s on 16 vCPUs (AMD EPYC).", "r²SCAN single point with band energies, 3 runs (48 atoms, 16 k-points): from 18 s (bands at 30 k-points) to 28 s (bands at 56 k-points) on 16 vCPUs, summing to 67 s.", "Together these used 33 vCPU-minutes."]}}